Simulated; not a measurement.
{"formula": "Na2BaPbO4", "space_group": "I-42m", "property": "relaxed structure and formation energy", "method": {"name": "r²SCAN", "program": "our DFT code", "known_error": "On oxides and halides in our tests, it missed measured formation enthalpies by 0.07 eV per atom and volumes by 1% on average. Its competing phases and elements may have used any of our builds. Put on one zero, their energies agreed within 0.13 meV per atom in nine of ten, but about one magnetic run in fifty ended in another state."}, "notes": ["A learned potential took the relaxation's first steps, and DFT finished it. No distortion of lower symmetry was looked for, except any that an order of spins or orbitals brings, so the crystal may be unstable against one.", "The values with spin–orbit coupling rest on a further run, with no atom moved. All the others leave it out. In our tests on four compounds of Pb, formation energies lay 0.12 eV per atom below measured enthalpies on average without the coupling, and 0.03 below with it.", "The hull is built from a list of measured and predicted phases of these elements, in the same method. Most of those were relaxed by a learned potential and then loosely by DFT, which in a few left the potential's cell as it was.", "Without spin–orbit coupling, which lowers free atoms of Tl, Pb, Bi and Po, the cohesive energy is too high.", "The formation energy is relative to bcc Na, bcc Ba, fcc Pb and O₂ molecules.", "Our list of phases has no other structure of this formula, so none was compared.", "The gap in r²SCAN is typically 20 to 30% too narrow, by our tests."], "values": {"formation_energy_eV_per_atom": -1.762, "energy_above_hull_meV_per_atom": 48, "cohesive_energy_eV_per_atom": 4.06, "band_gap_eV": 2.1, "gap_is_direct": true, "least_direct_gap_eV": 2.1, "density_g_per_cm3": 5.7, "volume_Å3_per_atom": 16.56, "magnetic_order": "none", "formation_energy_with_spin_orbit_eV_per_atom": -1.739, "band_gap_with_spin_orbit_eV": 2.1, "least_direct_gap_with_spin_orbit_eV": 2.11, "dimensions_of_bonding": 3, "is_polar": false, "nearest_neighbours_Å": {"Pb–O": 2.08, "Na–O": 2.27, "Ba–O": 2.73}, "neighbours": {"Na": "4 O at 2.27 Å [NaO₄, with angles of 96 and 143°]", "Ba": "8 O (4 at 2.73 and 4 at 3.10 Å) [BaO₈ triangular dodecahedron]", "Pb": "4 O at 2.08 Å [PbO₄ tetrahedron, angles 107 to 115°]", "O": "1 Pb at 2.08 Å, 2 Na at 2.27 Å and 2 Ba at 2.73 and 3.10 Å"}, "shortest_distances_of_other_pairs_Å": {"Na–Ba": 3.52, "Na–Pb": 3.52, "Na–Na": 3.68, "Ba–Pb": 3.68}, "lowest_mixture_of_other_formulas": [{"formula": "Na2PbO3", "space_group": "C2/c", "share_of_atoms": 0.75, "formation_energy_eV_per_atom": -1.494, "structure_is_from": "the Materials Project"}, {"formula": "BaO", "space_group": "Fm-3m", "share_of_atoms": 0.25, "formation_energy_eV_per_atom": -2.759, "structure_is_from": "the Materials Project"}], "energy_above_that_mixture_meV_per_atom": 48}, "structure": {"cell": {"a": 5.998, "c": 7.367}, "sites": [["Na", "4d", 0, 0.5, 0.25], ["Ba", "2a", 0, 0, 0], ["Pb", "2b", 0, 0, 0.5], ["O", "8i", 0.2064, 0.2064, 0.3472]], "relaxed_in": "r²SCAN", "before_relaxation": {"source": "a calculated one from the Alexandria database", "space_group": "I-42m", "cell": {"a": 6.059, "c": 7.592}, "sites": [["Na", "4d", 0, 0.5, 0.25], ["Ba", "2a", 0, 0, 0], ["Pb", "2b", 0, 0, 0.5], ["O", "8i", 0.2077, 0.2077, 0.3512]]}}, "repeats": [{"of": "relaxation and ground state", "report": ["VASP relaxed Na₂BaPbO₄ again in r²SCAN, from our DFT code's structure but with its own starting spins, with VASP's own PAW files and energies of the elements. Our DFT code's values are in brackets.", "It has space group I-42m, with a = 5.995 Å (5.998 Å), c = 7.365 Å (7.367 Å), and no atom shifted by more than 0.003 Å within the cell.", "Formation energy: −1.769 eV per atom (−1.762).", "Volume: 16.54 Å³ per atom (16.56).", "Gap: 2.09 eV (2.10)."], "run_times": {"this_calculation": ["The learned potential PET-OMat, finite-difference Hessian to precondition DFT's relaxation (8 atoms): 18 s on 4 vCPUs (AMD EPYC)."]}}], "notes_on_the_results": {"notes": ["Through its 4 O, Na shares edges with 4 Ba, and corners with 4 Na (Na–O–Na 138°) and 4 Pb. Through its 8 O, Ba shares edges with 8 Na and 2 Pb, and corners with 8 Ba and 4 Pb. Through its 4 O, Pb shares edges with 2 Ba, and corners with 8 Na and 4 Ba.", "No moments survive from a start with parallel spins.", "The band gap is direct, at Γ."]}, "run_times": {"relaxation_and_ground_state": ["The learned potential PET-MAD, first guess at the structure, which DFT may not use (8 atoms): 12 s on 4 vCPUs (AMD EPYC).", "Our DFT code, r²SCAN single point, 3 runs (8 atoms): from 8 s (75 k-points) to 16 s (7×7×7 k-mesh) on 4 vCPUs (Intel Xeon), summing to 34 s.", "Our DFT code, r²SCAN relaxation (8 atoms, 75 k-points, 6 steps): 11 s on 4 vCPUs (Intel Xeon).", "Our DFT code, r²SCAN single point with band energies, 2 runs (8 atoms, 75 k-points): 7 s (bands at 3 k-points) and 22 s (bands at 56 k-points) on 4 vCPUs (Intel Xeon).", "Our DFT code, r²SCAN+SOC single point with band energies (8 atoms, 75 k-points, bands at 11 k-points): 19 s on 4 vCPUs (Intel Xeon).", "Together these used 7.0 vCPU-minutes."]}}